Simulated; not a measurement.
{"series": "Ga on the Hf site of amorphous HfO₂ in a stack of amorphous HfO₂ on amorphous InGaZn₄O₇, by its depth at interface 1, amorphous InGaZn₄O₇ under amorphous HfO₂", "what_changes": "its depth, and with it the local bonds and strain, and the potential of any built-in field, which in a glass is an accident of this small cell", "about": "These values are gathered from the members' own records, and the series may have further members that aren't given here. A pair of members is compared in the methods that have both. The methods disagree on it if two put it in opposite orders, each by more than any stated margin, and it's otherwise too close to tell if one is within that margin. Signs are counted likewise. A percentage is null where the mean size is within the margin. Agreement between methods doesn't show that they're right.", "quantities": [{"quantity": "the level +1/0, in eV over the valence edge of amorphous InGaZn₄O₇", "methods_and_checks": ["Plane-wave PAW DFT, with waves that fade out about a cutoff of 510 eV and end at 561, the one k-point (¼, ¼, ¼) and 0.01 eV of Gaussian smearing. The meta-GGA r²SCAN and the screened hybrid HSE06 each relaxed all the atoms, at a fixed lattice. Each cell is a periodic stack of 200 to 350 atoms or so, and a charge's images are corrected for in a model of layered dielectrics. Each charge has the lowest form that a search found near that site with the charge kept at the defect. Where a level lies outside the stack's gap, one of its charges is only metastable, and may lie several eV over a form that gives its carrier to the bands. A layer's band edges are calculated apart, in the same functional on a k-mesh, and lined up by the potential at its inner atoms. They are the bulk material's, and lack a thin layer's confinement, though a monolayer's are those of the lone sheet. A crystal's have r²SCAN's shift from spin–orbit coupling, which nothing else has, and a glass's lie in the tails of its bands. Against 10 measured levels of dangling bonds at Si and SiC under SiO₂, HSE06 was 0.58 eV off on average (28% of the gap). That failed our check, as it did no better between like cases than predicting no change. On Si its +1/0 levels were on average 0.31 eV too low (28%), and its 0/−1 levels 0.13 eV too high (12%). On SiC those of a C adatom over a second-layer C, which may not be the measured centre, were 2.01 eV too high (62%). Against 46 measured levels of main-group defects in bulk crystals, placed in the middle of such stacks' channels, HSE06 gave a value for 43, and was 0.13 eV off on average (7% of the gap). That missed our marks, but beat predicting no change between like cases. Against 24 measured levels of transition metals placed likewise, HSE06 was 0.18 eV off on average (13% of the gap). That passed our check. Against 9 measured levels in insulators, which are less surely assigned, HSE06 gave a value for 7, and was 0.54 eV off on average (8% of the insulator's calculated gap), mostly too low. That missed our marks, but beat predicting no change between like cases. Against 36 measured valence offsets at insulators, HSE06 was 0.73 eV off on average (36% of their size), mostly too low. That missed our marks, but beat predicting no change between like cases. HSE06's isotropic hyperfine couplings were a median of 22% from 9 measured ones. That missed our marks, but beat predicting no change between like cases."], "members": [{"member": "0.7 Å into the amorphous HfO₂ from interface 1, amorphous InGaZn₄O₇ under amorphous HfO₂ (at Hf175, which was bonded to five O)", "note": "In HSE06 these two charges are never the lowest together. In HSE06's charge +1 the stack's own anions have bonded to each other (O210–O213), which takes two holes. A level that makes such a bond may be the stack's own, and the search reaches it beside only some defects.", "HSE06": 1.5, "HISS": 2.09, "TASK": 0.21, "r²SCAN": 0.35}, {"member": "1.0 Å into the amorphous HfO₂ from interface 1, amorphous InGaZn₄O₇ under amorphous HfO₂ (at Hf169, which was bonded to seven O)", "note": "In HSE06 these two charges are never the lowest together. In HSE06 these atoms have left their sites in the clean stack, by up to 1.7 Å: in charge +1, O256. The energies and levels of such a charge include that rearrangement. In HSE06's charge +1 the stack's own anions have bonded to each other (O217–O256), which takes two holes. A level that makes such a bond may be the stack's own, and the search reaches it beside only some defects. In a cell of twice the area, charge +1 relaxed to other bonds, which is part of its change there.", "HSE06": 2.37, "HISS": 2.94, "TASK": 1.09, "r²SCAN": 1.22}, {"member": "3.8 Å into the amorphous HfO₂ from interface 1, amorphous InGaZn₄O₇ under amorphous HfO₂ (at Hf182, which was bonded to seven O)", "note": "In HSE06 these two charges are never the lowest together. In HSE06 these atoms have left their sites in the clean stack, by up to 1.8 Å: in charge +1 and −1, O210; in charge 0, Ga264 and O210. The energies and levels of such a charge include that rearrangement. In HSE06's charge +1 the stack's own anions have bonded to each other (O77–O136), which takes two holes. A level that makes such a bond may be the stack's own, and the search reaches it beside only some defects. A cell of twice the area moves HSE06's energy of charge 0 by +0.17 eV, so the values aren't converged to better than that.", "HSE06": 2.05, "HISS": 2.63, "TASK": 0.9, "r²SCAN": 0.82}, {"member": "6.1 Å into the amorphous HfO₂ from interface 1, amorphous InGaZn₄O₇ under amorphous HfO₂ (at Hf159, which was bonded to seven O)", "note": "In HSE06 these two charges are never the lowest together. In HSE06 these atoms have left their sites in the clean stack, by up to 1.7 Å: in charge +1, O200. The energies and levels of such a charge include that rearrangement. In charge 0 and −1 the atoms ended in different forms in HSE06 and r²SCAN, so part of their difference is one of structure. In HSE06's charge +1 the stack's own anions have bonded to each other (O200–O251), which takes two holes. A level that makes such a bond may be the stack's own, and the search reaches it beside only some defects.", "HSE06": 2.09, "HISS": 2.62, "TASK": 0.75, "r²SCAN": 0.99}], "agreement": {"margin": 0.05, "HISS against HSE06": {"on_each_member's_sign": {"agree": 4, "disagree": 0}, "on_each_pair's_order": {"agree": 5, "disagree": 0, "too_close_to_tell": 1}, "mean_difference": 0.568, "mean_absolute_difference_as_percent_of_the_mean_size": 28.3, "mean_absolute_difference_in_changes_between_members_as_percent_of_their_mean_size": 7.2}, "TASK against HSE06": {"on_each_member's_sign": {"agree": 4, "disagree": 0}, "on_each_pair's_order": {"agree": 5, "disagree": 0, "too_close_to_tell": 1}, "mean_difference": -1.26, "mean_absolute_difference_as_percent_of_the_mean_size": 63.2, "mean_absolute_difference_in_changes_between_members_as_percent_of_their_mean_size": 21.9}, "r²SCAN against HSE06": {"on_each_member's_sign": {"agree": 4, "disagree": 0}, "on_each_pair's_order": {"agree": 5, "disagree": 0, "too_close_to_tell": 1}, "mean_difference": -1.16, "mean_absolute_difference_as_percent_of_the_mean_size": 57.8, "mean_absolute_difference_in_changes_between_members_as_percent_of_their_mean_size": 14.7}}}, {"quantity": "the level +1/−1, in eV over the valence edge of amorphous InGaZn₄O₇", "methods_and_checks": ["Plane-wave PAW DFT, with waves that fade out about a cutoff of 510 eV and end at 561, the one k-point (¼, ¼, ¼) and 0.01 eV of Gaussian smearing. The meta-GGA r²SCAN and the screened hybrid HSE06 each relaxed all the atoms, at a fixed lattice. Each cell is a periodic stack of 200 to 350 atoms or so, and a charge's images are corrected for in a model of layered dielectrics. Each charge has the lowest form that a search found near that site with the charge kept at the defect. Where a level lies outside the stack's gap, one of its charges is only metastable, and may lie several eV over a form that gives its carrier to the bands. A layer's band edges are calculated apart, in the same functional on a k-mesh, and lined up by the potential at its inner atoms. They are the bulk material's, and lack a thin layer's confinement, though a monolayer's are those of the lone sheet. A crystal's have r²SCAN's shift from spin–orbit coupling, which nothing else has, and a glass's lie in the tails of its bands. Against 10 measured levels of dangling bonds at Si and SiC under SiO₂, HSE06 was 0.58 eV off on average (28% of the gap). That failed our check, as it did no better between like cases than predicting no change. On Si its +1/0 levels were on average 0.31 eV too low (28%), and its 0/−1 levels 0.13 eV too high (12%). On SiC those of a C adatom over a second-layer C, which may not be the measured centre, were 2.01 eV too high (62%). Against 46 measured levels of main-group defects in bulk crystals, placed in the middle of such stacks' channels, HSE06 gave a value for 43, and was 0.13 eV off on average (7% of the gap). That missed our marks, but beat predicting no change between like cases. Against 24 measured levels of transition metals placed likewise, HSE06 was 0.18 eV off on average (13% of the gap). That passed our check. Against 9 measured levels in insulators, which are less surely assigned, HSE06 gave a value for 7, and was 0.54 eV off on average (8% of the insulator's calculated gap), mostly too low. That missed our marks, but beat predicting no change between like cases. Against 36 measured valence offsets at insulators, HSE06 was 0.73 eV off on average (36% of their size), mostly too low. That missed our marks, but beat predicting no change between like cases. HSE06's isotropic hyperfine couplings were a median of 22% from 9 measured ones. That missed our marks, but beat predicting no change between like cases."], "members": [{"member": "0.7 Å into the amorphous HfO₂ from interface 1, amorphous InGaZn₄O₇ under amorphous HfO₂ (at Hf175, which was bonded to five O)", "note": "In HSE06's charge +1 the stack's own anions have bonded to each other (O210–O213), which takes two holes. A level that makes such a bond may be the stack's own, and the search reaches it beside only some defects.", "HSE06": 1.29, "HISS": 1.78, "TASK": 0.1, "r²SCAN": 0.32}, {"member": "1.0 Å into the amorphous HfO₂ from interface 1, amorphous InGaZn₄O₇ under amorphous HfO₂ (at Hf169, which was bonded to seven O)", "note": "In HSE06 these atoms have left their sites in the clean stack, by up to 1.7 Å: in charge +1, O256. The energies and levels of such a charge include that rearrangement. In HSE06's charge +1 the stack's own anions have bonded to each other (O217–O256), which takes two holes. A level that makes such a bond may be the stack's own, and the search reaches it beside only some defects. In a cell of twice the area, charge +1 relaxed to other bonds, which is part of its change there.", "HSE06": 1.45, "HISS": 1.93, "TASK": 0.45, "r²SCAN": 0.59}, {"member": "3.8 Å into the amorphous HfO₂ from interface 1, amorphous InGaZn₄O₇ under amorphous HfO₂ (at Hf182, which was bonded to seven O)", "note": "In HSE06 these atoms have left their sites in the clean stack, by up to 1.8 Å: in charge +1 and −1, O210; in charge 0, Ga264 and O210. The energies and levels of such a charge include that rearrangement. In HSE06's charge +1 the stack's own anions have bonded to each other (O77–O136), which takes two holes. A level that makes such a bond may be the stack's own, and the search reaches it beside only some defects. A cell of twice the area moves HSE06's energy of charge 0 by +0.17 eV, so the values aren't converged to better than that.", "HSE06": 1.62, "HISS": 2.15, "TASK": 0.51, "r²SCAN": 0.65}, {"member": "6.1 Å into the amorphous HfO₂ from interface 1, amorphous InGaZn₄O₇ under amorphous HfO₂ (at Hf159, which was bonded to seven O)", "note": "In HSE06 these atoms have left their sites in the clean stack, by up to 1.7 Å: in charge +1, O200. The energies and levels of such a charge include that rearrangement. In charge 0 and −1 the atoms ended in different forms in HSE06 and r²SCAN, so part of their difference is one of structure. In HSE06's charge +1 the stack's own anions have bonded to each other (O200–O251), which takes two holes. A level that makes such a bond may be the stack's own, and the search reaches it beside only some defects.", "HSE06": 1.68, "HISS": 2.21, "TASK": 0.53, "r²SCAN": 0.7}], "agreement": {"margin": 0.05, "HISS against HSE06": {"on_each_member's_sign": {"agree": 4, "disagree": 0}, "on_each_pair's_order": {"agree": 6, "disagree": 0}, "mean_difference": 0.507, "mean_absolute_difference_as_percent_of_the_mean_size": 33.6, "mean_absolute_difference_in_changes_between_members_as_percent_of_their_mean_size": 14.2}, "TASK against HSE06": {"on_each_member's_sign": {"agree": 4, "disagree": 0}, "on_each_pair's_order": {"agree": 5, "disagree": 0, "too_close_to_tell": 1}, "mean_difference": -1.11, "mean_absolute_difference_as_percent_of_the_mean_size": 73.7, "mean_absolute_difference_in_changes_between_members_as_percent_of_their_mean_size": 45.5}, "r²SCAN against HSE06": {"on_each_member's_sign": {"agree": 4, "disagree": 0}, "on_each_pair's_order": {"agree": 5, "disagree": 0, "too_close_to_tell": 1}, "mean_difference": -0.945, "mean_absolute_difference_as_percent_of_the_mean_size": 62.6, "mean_absolute_difference_in_changes_between_members_as_percent_of_their_mean_size": 26.9}}}, {"quantity": "the level 0/−1, in eV over the valence edge of amorphous InGaZn₄O₇", "methods_and_checks": ["Plane-wave PAW DFT, with waves that fade out about a cutoff of 510 eV and end at 561, the one k-point (¼, ¼, ¼) and 0.01 eV of Gaussian smearing. The meta-GGA r²SCAN and the screened hybrid HSE06 each relaxed all the atoms, at a fixed lattice. Each cell is a periodic stack of 200 to 350 atoms or so, and a charge's images are corrected for in a model of layered dielectrics. Each charge has the lowest form that a search found near that site with the charge kept at the defect. Where a level lies outside the stack's gap, one of its charges is only metastable, and may lie several eV over a form that gives its carrier to the bands. A layer's band edges are calculated apart, in the same functional on a k-mesh, and lined up by the potential at its inner atoms. They are the bulk material's, and lack a thin layer's confinement, though a monolayer's are those of the lone sheet. A crystal's have r²SCAN's shift from spin–orbit coupling, which nothing else has, and a glass's lie in the tails of its bands. Against 10 measured levels of dangling bonds at Si and SiC under SiO₂, HSE06 was 0.58 eV off on average (28% of the gap). That failed our check, as it did no better between like cases than predicting no change. On Si its +1/0 levels were on average 0.31 eV too low (28%), and its 0/−1 levels 0.13 eV too high (12%). On SiC those of a C adatom over a second-layer C, which may not be the measured centre, were 2.01 eV too high (62%). Against 46 measured levels of main-group defects in bulk crystals, placed in the middle of such stacks' channels, HSE06 gave a value for 43, and was 0.13 eV off on average (7% of the gap). That missed our marks, but beat predicting no change between like cases. Against 24 measured levels of transition metals placed likewise, HSE06 was 0.18 eV off on average (13% of the gap). That passed our check. Against 9 measured levels in insulators, which are less surely assigned, HSE06 gave a value for 7, and was 0.54 eV off on average (8% of the insulator's calculated gap), mostly too low. That missed our marks, but beat predicting no change between like cases. Against 36 measured valence offsets at insulators, HSE06 was 0.73 eV off on average (36% of their size), mostly too low. That missed our marks, but beat predicting no change between like cases. HSE06's isotropic hyperfine couplings were a median of 22% from 9 measured ones. That missed our marks, but beat predicting no change between like cases."], "members": [{"member": "0.7 Å into the amorphous HfO₂ from interface 1, amorphous InGaZn₄O₇ under amorphous HfO₂ (at Hf175, which was bonded to five O)", "note": "In HSE06 these two charges are never the lowest together. In HSE06's charge +1 the stack's own anions have bonded to each other (O210–O213), which takes two holes. A level that makes such a bond may be the stack's own, and the search reaches it beside only some defects.", "HSE06": 1.07, "HISS": 1.46, "TASK": -0.02, "r²SCAN": 0.3}, {"member": "1.0 Å into the amorphous HfO₂ from interface 1, amorphous InGaZn₄O₇ under amorphous HfO₂ (at Hf169, which was bonded to seven O)", "note": "In HSE06 these two charges are never the lowest together. In HSE06 these atoms have left their sites in the clean stack, by up to 1.7 Å: in charge +1, O256. The energies and levels of such a charge include that rearrangement. In HSE06's charge +1 the stack's own anions have bonded to each other (O217–O256), which takes two holes. A level that makes such a bond may be the stack's own, and the search reaches it beside only some defects. In a cell of twice the area, charge +1 relaxed to other bonds, which is part of its change there.", "HSE06": 0.53, "HISS": 0.92, "TASK": -0.19, "r²SCAN": -0.04}, {"member": "3.8 Å into the amorphous HfO₂ from interface 1, amorphous InGaZn₄O₇ under amorphous HfO₂ (at Hf182, which was bonded to seven O)", "note": "In HSE06 these two charges are never the lowest together. In HSE06 these atoms have left their sites in the clean stack, by up to 1.8 Å: in charge +1 and −1, O210; in charge 0, Ga264 and O210. The energies and levels of such a charge include that rearrangement. In HSE06's charge +1 the stack's own anions have bonded to each other (O77–O136), which takes two holes. A level that makes such a bond may be the stack's own, and the search reaches it beside only some defects. A cell of twice the area moves HSE06's energy of charge 0 by +0.17 eV, so the values aren't converged to better than that.", "HSE06": 1.19, "HISS": 1.67, "TASK": 0.12, "r²SCAN": 0.48}, {"member": "6.1 Å into the amorphous HfO₂ from interface 1, amorphous InGaZn₄O₇ under amorphous HfO₂ (at Hf159, which was bonded to seven O)", "note": "In HSE06 these two charges are never the lowest together. In HSE06 these atoms have left their sites in the clean stack, by up to 1.7 Å: in charge +1, O200. The energies and levels of such a charge include that rearrangement. In charge 0 and −1 the atoms ended in different forms in HSE06 and r²SCAN, so part of their difference is one of structure. In HSE06's charge +1 the stack's own anions have bonded to each other (O200–O251), which takes two holes. A level that makes such a bond may be the stack's own, and the search reaches it beside only some defects.", "HSE06": 1.27, "HISS": 1.81, "TASK": 0.31, "r²SCAN": 0.42}], "agreement": {"margin": 0.05, "HISS against HSE06": {"on_each_member's_sign": {"agree": 4, "disagree": 0}, "on_each_pair's_order": {"agree": 6, "disagree": 0}, "mean_difference": 0.45, "mean_absolute_difference_as_percent_of_the_mean_size": 44.3, "mean_absolute_difference_in_changes_between_members_as_percent_of_their_mean_size": 23.1}, "TASK against HSE06": {"on_each_member's_sign": {"agree": 2, "disagree": 1, "too_close_to_tell": 1}, "on_each_pair's_order": {"agree": 6, "disagree": 0}, "mean_difference": -0.96, "mean_absolute_difference_as_percent_of_the_mean_size": 94.6, "mean_absolute_difference_in_changes_between_members_as_percent_of_their_mean_size": 52.1}, "r²SCAN against HSE06": {"on_each_member's_sign": {"agree": 3, "disagree": 0, "too_close_to_tell": 1}, "on_each_pair's_order": {"agree": 5, "disagree": 1}, "mean_difference": -0.725, "mean_absolute_difference_as_percent_of_the_mean_size": 71.4, "mean_absolute_difference_in_changes_between_members_as_percent_of_their_mean_size": 38.5}}}, {"quantity": "the formation energy of charge +1, in eV, with atoms exchanged with their elements and the Fermi level at the valence edge of amorphous InGaZn₄O₇", "methods_and_checks": ["Plane-wave PAW DFT, with waves that fade out about a cutoff of 510 eV and end at 561, the one k-point (¼, ¼, ¼) and 0.01 eV of Gaussian smearing. The meta-GGA r²SCAN and the screened hybrid HSE06 each relaxed all the atoms, at a fixed lattice. Each cell is a periodic stack of 200 to 350 atoms or so, and a charge's images are corrected for in a model of layered dielectrics. Each charge has the lowest form that a search found near that site with the charge kept at the defect. Where a level lies outside the stack's gap, one of its charges is only metastable, and may lie several eV over a form that gives its carrier to the bands. A layer's band edges are calculated apart, in the same functional on a k-mesh, and lined up by the potential at its inner atoms. They are the bulk material's, and lack a thin layer's confinement, though a monolayer's are those of the lone sheet. A crystal's have r²SCAN's shift from spin–orbit coupling, which nothing else has, and a glass's lie in the tails of its bands. Against 10 measured levels of dangling bonds at Si and SiC under SiO₂, HSE06 was 0.58 eV off on average (28% of the gap). That failed our check, as it did no better between like cases than predicting no change. On Si its +1/0 levels were on average 0.31 eV too low (28%), and its 0/−1 levels 0.13 eV too high (12%). On SiC those of a C adatom over a second-layer C, which may not be the measured centre, were 2.01 eV too high (62%). Against 46 measured levels of main-group defects in bulk crystals, placed in the middle of such stacks' channels, HSE06 gave a value for 43, and was 0.13 eV off on average (7% of the gap). That missed our marks, but beat predicting no change between like cases. Against 24 measured levels of transition metals placed likewise, HSE06 was 0.18 eV off on average (13% of the gap). That passed our check. Against 9 measured levels in insulators, which are less surely assigned, HSE06 gave a value for 7, and was 0.54 eV off on average (8% of the insulator's calculated gap), mostly too low. That missed our marks, but beat predicting no change between like cases. Against 36 measured valence offsets at insulators, HSE06 was 0.73 eV off on average (36% of their size), mostly too low. That missed our marks, but beat predicting no change between like cases. HSE06's isotropic hyperfine couplings were a median of 22% from 9 measured ones. That missed our marks, but beat predicting no change between like cases."], "members": [{"member": "0.7 Å into the amorphous HfO₂ from interface 1, amorphous InGaZn₄O₇ under amorphous HfO₂ (at Hf175, which was bonded to five O)", "note": "In HSE06's charge +1 the stack's own anions have bonded to each other (O210–O213), which takes two holes. A level that makes such a bond may be the stack's own, and the search reaches it beside only some defects.", "HSE06": 4.85, "HISS": 4.68, "r²SCAN": 5.99}, {"member": "1.0 Å into the amorphous HfO₂ from interface 1, amorphous InGaZn₄O₇ under amorphous HfO₂ (at Hf169, which was bonded to seven O)", "note": "In HSE06 these atoms have left their sites in the clean stack, by up to 1.7 Å: in charge +1, O256. The energies and levels of such a charge include that rearrangement. In HSE06's charge +1 the stack's own anions have bonded to each other (O217–O256), which takes two holes. A level that makes such a bond may be the stack's own, and the search reaches it beside only some defects. In a cell of twice the area, charge +1 relaxed to other bonds, which is part of its change there.", "HSE06": 5.4, "HISS": 5.31, "r²SCAN": 6.59}, {"member": "3.8 Å into the amorphous HfO₂ from interface 1, amorphous InGaZn₄O₇ under amorphous HfO₂ (at Hf182, which was bonded to seven O)", "note": "In HSE06 these atoms have left their sites in the clean stack, by up to 1.8 Å: in charge +1 and −1, O210; in charge 0, Ga264 and O210. The energies and levels of such a charge include that rearrangement. In HSE06's charge +1 the stack's own anions have bonded to each other (O77–O136), which takes two holes. A level that makes such a bond may be the stack's own, and the search reaches it beside only some defects. A cell of twice the area moves HSE06's energy of charge 0 by +0.17 eV, so the values aren't converged to better than that.", "HSE06": 5.32, "HISS": 5.11, "r²SCAN": 6.49}, {"member": "6.1 Å into the amorphous HfO₂ from interface 1, amorphous InGaZn₄O₇ under amorphous HfO₂ (at Hf159, which was bonded to seven O)", "note": "In HSE06 these atoms have left their sites in the clean stack, by up to 1.7 Å: in charge +1, O200. The energies and levels of such a charge include that rearrangement. In charge 0 and −1 the atoms ended in different forms in HSE06 and r²SCAN, so part of their difference is one of structure. In HSE06's charge +1 the stack's own anions have bonded to each other (O200–O251), which takes two holes. A level that makes such a bond may be the stack's own, and the search reaches it beside only some defects.", "HSE06": 5.08, "HISS": 4.9, "r²SCAN": 6.25}], "agreement": {"margin": 0.05, "all methods": {"on_each_member's_sign": {"agree": 4, "disagree": 0}, "on_each_pair's_order": {"agree": 6, "disagree": 0}}, "HISS against HSE06": {"on_each_member's_sign": {"agree": 4, "disagree": 0}, "on_each_pair's_order": {"agree": 6, "disagree": 0}, "mean_difference": -0.163, "mean_absolute_difference_as_percent_of_the_mean_size": 3.1, "mean_absolute_difference_in_changes_between_members_as_percent_of_their_mean_size": 19.6}, "r²SCAN against HSE06": {"on_each_member's_sign": {"agree": 4, "disagree": 0}, "on_each_pair's_order": {"agree": 6, "disagree": 0}, "mean_difference": 1.17, "mean_absolute_difference_as_percent_of_the_mean_size": 22.6, "mean_absolute_difference_in_changes_between_members_as_percent_of_their_mean_size": 7.9}}}, {"quantity": "the formation energy of charge 0, in eV, with atoms exchanged with their elements", "methods_and_checks": ["Plane-wave PAW DFT, with waves that fade out about a cutoff of 510 eV and end at 561, the one k-point (¼, ¼, ¼) and 0.01 eV of Gaussian smearing. The meta-GGA r²SCAN and the screened hybrid HSE06 each relaxed all the atoms, at a fixed lattice. Each cell is a periodic stack of 200 to 350 atoms or so, and a charge's images are corrected for in a model of layered dielectrics. Each charge has the lowest form that a search found near that site with the charge kept at the defect. Where a level lies outside the stack's gap, one of its charges is only metastable, and may lie several eV over a form that gives its carrier to the bands. A layer's band edges are calculated apart, in the same functional on a k-mesh, and lined up by the potential at its inner atoms. They are the bulk material's, and lack a thin layer's confinement, though a monolayer's are those of the lone sheet. A crystal's have r²SCAN's shift from spin–orbit coupling, which nothing else has, and a glass's lie in the tails of its bands. Against 10 measured levels of dangling bonds at Si and SiC under SiO₂, HSE06 was 0.58 eV off on average (28% of the gap). That failed our check, as it did no better between like cases than predicting no change. On Si its +1/0 levels were on average 0.31 eV too low (28%), and its 0/−1 levels 0.13 eV too high (12%). On SiC those of a C adatom over a second-layer C, which may not be the measured centre, were 2.01 eV too high (62%). Against 46 measured levels of main-group defects in bulk crystals, placed in the middle of such stacks' channels, HSE06 gave a value for 43, and was 0.13 eV off on average (7% of the gap). That missed our marks, but beat predicting no change between like cases. Against 24 measured levels of transition metals placed likewise, HSE06 was 0.18 eV off on average (13% of the gap). That passed our check. Against 9 measured levels in insulators, which are less surely assigned, HSE06 gave a value for 7, and was 0.54 eV off on average (8% of the insulator's calculated gap), mostly too low. That missed our marks, but beat predicting no change between like cases. Against 36 measured valence offsets at insulators, HSE06 was 0.73 eV off on average (36% of their size), mostly too low. That missed our marks, but beat predicting no change between like cases. HSE06's isotropic hyperfine couplings were a median of 22% from 9 measured ones. That missed our marks, but beat predicting no change between like cases."], "members": [{"member": "0.7 Å into the amorphous HfO₂ from interface 1, amorphous InGaZn₄O₇ under amorphous HfO₂ (at Hf175, which was bonded to five O)", "note": "In HSE06's charge +1 the stack's own anions have bonded to each other (O210–O213), which takes two holes. A level that makes such a bond may be the stack's own, and the search reaches it beside only some defects.", "HSE06": 6.35, "HISS": 6.78, "r²SCAN": 6.34}, {"member": "1.0 Å into the amorphous HfO₂ from interface 1, amorphous InGaZn₄O₇ under amorphous HfO₂ (at Hf169, which was bonded to seven O)", "note": "In HSE06 these atoms have left their sites in the clean stack, by up to 1.7 Å: in charge +1, O256. The energies and levels of such a charge include that rearrangement. In HSE06's charge +1 the stack's own anions have bonded to each other (O217–O256), which takes two holes. A level that makes such a bond may be the stack's own, and the search reaches it beside only some defects. In a cell of twice the area, charge +1 relaxed to other bonds, which is part of its change there.", "HSE06": 7.77, "HISS": 8.25, "r²SCAN": 7.81}, {"member": "3.8 Å into the amorphous HfO₂ from interface 1, amorphous InGaZn₄O₇ under amorphous HfO₂ (at Hf182, which was bonded to seven O)", "note": "In HSE06 these atoms have left their sites in the clean stack, by up to 1.8 Å: in charge +1 and −1, O210; in charge 0, Ga264 and O210. The energies and levels of such a charge include that rearrangement. In HSE06's charge +1 the stack's own anions have bonded to each other (O77–O136), which takes two holes. A level that makes such a bond may be the stack's own, and the search reaches it beside only some defects. A cell of twice the area moves HSE06's energy of charge 0 by +0.17 eV, so the values aren't converged to better than that.", "HSE06": 7.37, "HISS": 7.74, "r²SCAN": 7.31}, {"member": "6.1 Å into the amorphous HfO₂ from interface 1, amorphous InGaZn₄O₇ under amorphous HfO₂ (at Hf159, which was bonded to seven O)", "note": "In HSE06 these atoms have left their sites in the clean stack, by up to 1.7 Å: in charge +1, O200. The energies and levels of such a charge include that rearrangement. In charge 0 and −1 the atoms ended in different forms in HSE06 and r²SCAN, so part of their difference is one of structure. In HSE06's charge +1 the stack's own anions have bonded to each other (O200–O251), which takes two holes. A level that makes such a bond may be the stack's own, and the search reaches it beside only some defects.", "HSE06": 7.17, "HISS": 7.51, "r²SCAN": 7.23}], "agreement": {"margin": 0.05, "all methods": {"on_each_member's_sign": {"agree": 4, "disagree": 0}, "on_each_pair's_order": {"agree": 6, "disagree": 0}}, "HISS against HSE06": {"on_each_member's_sign": {"agree": 4, "disagree": 0}, "on_each_pair's_order": {"agree": 6, "disagree": 0}, "mean_difference": 0.405, "mean_absolute_difference_as_percent_of_the_mean_size": 5.7, "mean_absolute_difference_in_changes_between_members_as_percent_of_their_mean_size": 10.8}, "r²SCAN against HSE06": {"on_each_member's_sign": {"agree": 4, "disagree": 0}, "on_each_pair's_order": {"agree": 6, "disagree": 0}, "mean_difference": 0.0075, "mean_absolute_difference_as_percent_of_the_mean_size": 0.6, "mean_absolute_difference_in_changes_between_members_as_percent_of_their_mean_size": 9.2}}}, {"quantity": "the formation energy of charge −1, in eV, with atoms exchanged with their elements and the Fermi level at the valence edge of amorphous InGaZn₄O₇", "methods_and_checks": ["Plane-wave PAW DFT, with waves that fade out about a cutoff of 510 eV and end at 561, the one k-point (¼, ¼, ¼) and 0.01 eV of Gaussian smearing. The meta-GGA r²SCAN and the screened hybrid HSE06 each relaxed all the atoms, at a fixed lattice. Each cell is a periodic stack of 200 to 350 atoms or so, and a charge's images are corrected for in a model of layered dielectrics. Each charge has the lowest form that a search found near that site with the charge kept at the defect. Where a level lies outside the stack's gap, one of its charges is only metastable, and may lie several eV over a form that gives its carrier to the bands. A layer's band edges are calculated apart, in the same functional on a k-mesh, and lined up by the potential at its inner atoms. They are the bulk material's, and lack a thin layer's confinement, though a monolayer's are those of the lone sheet. A crystal's have r²SCAN's shift from spin–orbit coupling, which nothing else has, and a glass's lie in the tails of its bands. Against 10 measured levels of dangling bonds at Si and SiC under SiO₂, HSE06 was 0.58 eV off on average (28% of the gap). That failed our check, as it did no better between like cases than predicting no change. On Si its +1/0 levels were on average 0.31 eV too low (28%), and its 0/−1 levels 0.13 eV too high (12%). On SiC those of a C adatom over a second-layer C, which may not be the measured centre, were 2.01 eV too high (62%). Against 46 measured levels of main-group defects in bulk crystals, placed in the middle of such stacks' channels, HSE06 gave a value for 43, and was 0.13 eV off on average (7% of the gap). That missed our marks, but beat predicting no change between like cases. Against 24 measured levels of transition metals placed likewise, HSE06 was 0.18 eV off on average (13% of the gap). That passed our check. Against 9 measured levels in insulators, which are less surely assigned, HSE06 gave a value for 7, and was 0.54 eV off on average (8% of the insulator's calculated gap), mostly too low. That missed our marks, but beat predicting no change between like cases. Against 36 measured valence offsets at insulators, HSE06 was 0.73 eV off on average (36% of their size), mostly too low. That missed our marks, but beat predicting no change between like cases. HSE06's isotropic hyperfine couplings were a median of 22% from 9 measured ones. That missed our marks, but beat predicting no change between like cases."], "members": [{"member": "0.7 Å into the amorphous HfO₂ from interface 1, amorphous InGaZn₄O₇ under amorphous HfO₂ (at Hf175, which was bonded to five O)", "note": "In HSE06's charge +1 the stack's own anions have bonded to each other (O210–O213), which takes two holes. A level that makes such a bond may be the stack's own, and the search reaches it beside only some defects.", "HSE06": 7.42, "HISS": 8.24, "r²SCAN": 6.64}, {"member": "1.0 Å into the amorphous HfO₂ from interface 1, amorphous InGaZn₄O₇ under amorphous HfO₂ (at Hf169, which was bonded to seven O)", "note": "In HSE06 these atoms have left their sites in the clean stack, by up to 1.7 Å: in charge +1, O256. The energies and levels of such a charge include that rearrangement. In HSE06's charge +1 the stack's own anions have bonded to each other (O217–O256), which takes two holes. A level that makes such a bond may be the stack's own, and the search reaches it beside only some defects. In a cell of twice the area, charge +1 relaxed to other bonds, which is part of its change there.", "HSE06": 8.3, "HISS": 9.17, "r²SCAN": 7.77}, {"member": "3.8 Å into the amorphous HfO₂ from interface 1, amorphous InGaZn₄O₇ under amorphous HfO₂ (at Hf182, which was bonded to seven O)", "note": "In HSE06 these atoms have left their sites in the clean stack, by up to 1.8 Å: in charge +1 and −1, O210; in charge 0, Ga264 and O210. The energies and levels of such a charge include that rearrangement. In HSE06's charge +1 the stack's own anions have bonded to each other (O77–O136), which takes two holes. A level that makes such a bond may be the stack's own, and the search reaches it beside only some defects. A cell of twice the area moves HSE06's energy of charge 0 by +0.17 eV, so the values aren't converged to better than that.", "HSE06": 8.56, "HISS": 9.41, "r²SCAN": 7.79}, {"member": "6.1 Å into the amorphous HfO₂ from interface 1, amorphous InGaZn₄O₇ under amorphous HfO₂ (at Hf159, which was bonded to seven O)", "note": "In HSE06 these atoms have left their sites in the clean stack, by up to 1.7 Å: in charge +1, O200. The energies and levels of such a charge include that rearrangement. In charge 0 and −1 the atoms ended in different forms in HSE06 and r²SCAN, so part of their difference is one of structure. In HSE06's charge +1 the stack's own anions have bonded to each other (O200–O251), which takes two holes. A level that makes such a bond may be the stack's own, and the search reaches it beside only some defects.", "HSE06": 8.44, "HISS": 9.32, "r²SCAN": 7.65}], "agreement": {"margin": 0.05, "all methods": {"on_each_member's_sign": {"agree": 4, "disagree": 0}, "on_each_pair's_order": {"agree": 4, "disagree": 1, "too_close_to_tell": 1}}, "HISS against HSE06": {"on_each_member's_sign": {"agree": 4, "disagree": 0}, "on_each_pair's_order": {"agree": 6, "disagree": 0}, "mean_difference": 0.855, "mean_absolute_difference_as_percent_of_the_mean_size": 10.5, "mean_absolute_difference_in_changes_between_members_as_percent_of_their_mean_size": 5.6}, "r²SCAN against HSE06": {"on_each_member's_sign": {"agree": 4, "disagree": 0}, "on_each_pair's_order": {"agree": 4, "disagree": 1, "too_close_to_tell": 1}, "mean_difference": -0.718, "mean_absolute_difference_as_percent_of_the_mean_size": 8.8, "mean_absolute_difference_in_changes_between_members_as_percent_of_their_mean_size": 22.2}}}]}